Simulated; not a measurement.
{"formula": "Ni3VSb2(PO4)6", "space_group": "R3", "property": "Mössbauer parameters", "of": {"nucleus": "121Sb"}, "method": {"name": "r²SCAN", "program": "dft", "known_error": "In our tests its isomer shifts missed 16 measured ones by 0.5 mm/s on average, and its quadrupole couplings missed 83 measured ones of various elements, three of them Sb's, by 10% in the median."}, "notes": ["The parameters are for atoms at rest. Velocities are for the γ ray of 37.13 keV. They are calculated without the U, on the structure and in the magnetic order that r²SCAN+U gave. The coupling is eQVzz, for the ground level's tabulated quadrupole moment Q of −543 mb (Stone, IAEA, INDC(NDS)-0833, 2021). A site's number counts its element's sites in the structure's order.", "The hyperfine field rests on the calculated magnetic order, leaves out its orbital and dipolar parts, and isn't given as a value. At Sb in Pd₂MnSb it was 15% too large (Phys. Rev. C 13, OSTI 7362589).", "The isomer shift is against InSb, from the density at the nucleus by a straight line that is fitted to the measured shifts of 16 sites. In our tests that line put InSb itself at +0.47 mm/s, and not at zero. How well it ranks similar crystals hasn't been tested.", "Spin–orbit coupling is left out, which can move the gradients at and beside Sb. In our tests it moved some heavy elements' by next to nothing, and Bi's in Bi₂Se₃ by over half.", "The gradients are those of the magnetic state, whose order, uneven filling of the orbitals or slight distortion can give a site a gradient or an asymmetry that the structure's symmetry forbids.", "The remaining notes are on the crystal's structure and ground state.", "In our tests on oxides of divalent Mn or Ni, the gap in r²SCAN with a U was mostly too narrow, by up to 1.8 eV.", "r²SCAN+U can choose the wrong magnetic order, or give one to a crystal that really has none."], "values": {"sites": {"Sb1": {"isomer_shift_mm_per_s": -6.39, "quadrupole_coupling_mm_per_s": 2.15, "Vzz_1e21_V_per_m2": -4.9, "asymmetry": 0, "Vzz_axis": "along c", "contact_hyperfine_field_T": null}, "Sb2": {"isomer_shift_mm_per_s": -7.02, "quadrupole_coupling_mm_per_s": 11.78, "Vzz_1e21_V_per_m2": -26.9, "asymmetry": 0, "Vzz_axis": "along c", "contact_hyperfine_field_T": null}}, "mean_isomer_shift_mm_per_s": -6.71}, "structure": {"cell": {"a": 8.561, "c": 21.573}, "sites": [["Ni", "3a", 0, 0, 0], ["Ni", "3a", 0, 0, 0.1989], ["Ni", "3a", 0, 0, 0.4937], ["V", "3a", 0, 0, 0.7036], ["Sb", "3a", 0, 0, 0.3513], ["Sb", "3a", 0, 0, 0.8667], ["P", "9b", 0.0384, 0.6653, 0.7599], ["P", "9b", 0.0486, 0.3778, 0.2635], ["O", "9b", -0.0097, 0.1982, 0.5366], ["O", "9b", 0.0085, 0.1858, 0.6541], ["O", "9b", 0.0139, 0.836, 0.7539], ["O", "9b", 0.0281, 0.811, 0.035], ["O", "9b", 0.0249, 0.1871, 0.2731], ["O", "9b", 0.1344, 0.6874, 0.8203], ["O", "9b", 0.1591, 0.6619, 0.0926], ["O", "9b", 0.1681, 0.4799, 0.5962]], "relaxed_in": "r²SCAN+U (U = 2.4 eV on Ni and 1 eV on V)", "starting_structure": "a calculated one from the Materials Project"}, "ground_state": {"method": "r²SCAN+U", "program": "dft", "energy_above_hull_meV_per_atom": 122, "magnetic_order": "antiferromagnetic"}, "notes_on_the_results": {"notes": ["At Sb1 the calculation gives a contact hyperfine field of size 538.5 T.", "At Sb2 the calculation gives a contact hyperfine field of size 0.1 T.", "By Löwdin's projections, Sb1's valence shell holds 1.68 s and 1.53 p electrons, of which the p orbital along the axis of Vzz holds 0.53 electrons, and the two across it 0.50 each on average; Sb2's valence shell holds 1.81 s and 1.58 p electrons, of which the p orbital along the axis of Vzz holds 0.68 electrons, and the two across it 0.45 each on average. These counts move charge from anions to cations, so they compare only between sites with like neighbours, and to about 0.03 electron. In our tests such counts followed large changes of a gradient, but not always those of about 10%. In a few test crystals an s electron was worth about −19 mm/s of shift, and a p electron +1."]}, "run_times": {"this_property": ["r²SCAN single point, 2 runs (72 atoms, spin-polarised): 23 s (16 k-points) and 37 s (49 k-points) on 16 vCPUs.", "r²SCAN single point with electric field gradients (72 atoms, 49 k-points, spin-polarised): 1.8 min on 16 vCPUs (AMD EPYC).", "r²SCAN single point (72 atoms, 49 k-points, spin-polarised): 3.3 min on 16 vCPUs (AMD EPYC).", "Together these used 97 vCPU-minutes."]}}